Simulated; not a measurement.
{"formula": "Co2OF3", "space_group": "C2/m", "property": "electric field gradients and quadrupole couplings", "method": {"name": "r²SCAN+U (U = 2.3 eV on Co)", "program": "dft", "known_error": "In our tests on 74 crystals, none a known magnet or with a U, 83 quadrupole couplings lay typically 10% from the measured ones, but small ones can be far off, and in four salts with nearly degenerate d orbitals Fe's Mössbauer splittings were mostly 1.6 to 3 times too large."}, "notes": ["The gradients are for atoms at rest. Vzz is the tensor's principal value of largest size. A coupling is the size of eQVzz/h, for the isotope's tabulated quadrupole moment Q (Stone, IAEA, INDC(NDS)-0833, 2021). A site's number counts its element's sites in the structure's order.", "The gradients are those of the magnetic state, whose order, uneven filling of the orbitals or slight distortion can give a site a gradient or an asymmetry that the structure's symmetry forbids. Where it makes a site's atoms differ, the largest is given. An NQR line leaves out the hyperfine field of that order, which would split it.", "The remaining notes are on the crystal's structure and ground state.", "In our tests on five chlorides and bromides, the gap in r²SCAN with a U was up to 1.5 eV too narrow. We have tested no fluoride, whose gap may be several eV too narrow.", "r²SCAN+U can choose the wrong magnetic order, or give one to a crystal that really has none."], "caution": "Some of these results are doubtful; see the notes after them.", "values": {"sites": {"Co1": {"Vzz_1e21_V_per_m2": -3.08, "asymmetry": 0.5, "Vzz_axis": "at 90° to its shortest bond (to O)", "isotope": "59Co", "quadrupole_coupling_size_MHz": 31.3, "highest_NQR_line_MHz": 6.54}, "Co2": {"Vzz_1e21_V_per_m2": -10.9, "asymmetry": 0.47, "Vzz_axis": "at 47° to its shortest bond (to O)", "isotope": "59Co", "quadrupole_coupling_size_MHz": 111, "highest_NQR_line_MHz": 23.2}, "Co3": {"Vzz_1e21_V_per_m2": 6.11, "asymmetry": 0.17, "Vzz_axis": "towards a neighbouring O", "isotope": "59Co", "quadrupole_coupling_size_MHz": 62.1, "highest_NQR_line_MHz": 13.3}, "Co4": {"Vzz_1e21_V_per_m2": -10.5, "asymmetry": 0.42, "Vzz_axis": "at 45° to its shortest bond (to O)", "isotope": "59Co", "quadrupole_coupling_size_MHz": 106, "highest_NQR_line_MHz": 22.3}, "Co5": {"Vzz_1e21_V_per_m2": -9.64, "asymmetry": 0.92, "Vzz_axis": "at 48° to its shortest bond (to O)", "isotope": "59Co", "quadrupole_coupling_size_MHz": 97.9, "highest_NQR_line_MHz": 19.1}, "O1": {"Vzz_1e21_V_per_m2": -7.37, "asymmetry": 0.02, "isotope": "17O", "quadrupole_coupling_size_MHz": 4.56, "highest_NQR_line_MHz": 1.37}, "O2": {"Vzz_1e21_V_per_m2": -3.84, "asymmetry": 0.54, "isotope": "17O", "quadrupole_coupling_size_MHz": 2.38, "highest_NQR_line_MHz": 0.678}, "F1": {"Vzz_1e21_V_per_m2": -8.01, "asymmetry": 0.14}, "F2": {"Vzz_1e21_V_per_m2": -8.64, "asymmetry": 0.66}, "F3": {"Vzz_1e21_V_per_m2": -8.56, "asymmetry": 0.74}, "F4": {"Vzz_1e21_V_per_m2": -7.48, "asymmetry": 0.87}, "F5": {"Vzz_1e21_V_per_m2": -7.95, "asymmetry": 0.2}}}, "structure": {"cell": {"a": 8.983, "b": 6.531, "c": 8.995, "beta": 93.31}, "sites": [["Co", "2a", 0, 0, 0], ["Co", "2d", 0, 0.5, 0.5], ["Co", "4i", 0.1471, 0, 0.6142], ["Co", "4i", 0.2405, 0, 0.2625], ["Co", "4i", 0.3934, 0, 0.8952], ["O", "4g", 0, 0.2806, 0], ["O", "4i", 0.278, 0, 0.4795], ["F", "4h", 0, 0.1912, 0.5], ["F", "4i", 0.0101, 0, 0.2334], ["F", "4i", 0.2252, 0, 0.0351], ["F", "4i", 0.4699, 0, 0.2713], ["F", "8j", 0.2424, 0.3087, 0.2416]], "relaxed_in": "r²SCAN+U (U = 2.3 eV on Co)", "starting_structure": "a calculated one from the Materials Project"}, "ground_state": {"method": "r²SCAN+U", "program": "dft", "energy_above_hull_meV_per_atom": 69, "magnetic_order": "ferrimagnetic", "kind_of_order_is_decided_in_this_method": false}, "notes_on_the_results": {"notes": ["By Löwdin's projections, Co2's d orbitals hold 7.17 electrons, and dxy + dx²−y² − (dxz + dyz)/2 − dz² is −0.36, with z along the axis of Vzz; Co4's d orbitals hold 7.18 electrons, and dxy + dx²−y² − (dxz + dyz)/2 − dz² is −0.36, with z along the axis of Vzz; Co5's d orbitals hold 7.01 electrons, and dxy + dx²−y² − (dxz + dyz)/2 − dz² is −0.34, with z along the axis of Vzz. These counts move charge from anions to cations, so they compare only between sites with like neighbours, and to about 0.03 electron. A positive imbalance makes Vzz more positive, but uneven p orbitals, which aren't counted, often outweigh it.", "Where the asymmetry is near 1, Vzz's sign and axis say little.", "The remaining notes are on the crystal's structure and ground state.", "Another structure of this formula, one from the Materials Project in space group Imma, lies 8 meV per atom below the crystal.", "The electrons with a U may settle in several states, and this is the lowest that a search found in this cell."]}, "run_times": {"this_property": ["r²SCAN+U single point with electric field gradients (24 atoms, 144 k-points, spin-polarised): 1.7 min on 16 vCPUs (Intel Xeon).", "r²SCAN+U single point (24 atoms, 144 k-points, spin-polarised): 34 s on 16 vCPUs (AMD EPYC).", "Together these used 36 vCPU-minutes."]}}